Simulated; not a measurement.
{"formula": "Ta3Ir5", "space_group": "Cmmm", "property": "relaxed structure and formation energy", "method": {"name": "r²SCAN", "program": "dft", "known_error": "On alloys and other crystals with few anions or none in our tests, it missed measured formation enthalpies by 0.05 eV per atom and volumes by 1.5% on average. Its competing phases and elements may have used one too. Put on one zero, their energies agreed within 0.13 meV per atom in nine of ten, but about one magnetic run in fifty ended in another state."}, "notes": ["A learned potential took the relaxation's first steps, and DFT finished it. No distortion of lower symmetry was looked for, except any that an order of spins or orbitals brings, so the crystal may be unstable against one.", "The values with spin–orbit coupling rest on a further run, with no atom moved and the spins started along c. All the others leave it out.", "The hull is built from a list of measured and predicted phases of these elements, in the same method. Most of those were relaxed by a learned potential and then loosely by DFT, which in a few left the potential's cell as it was.", "In our tests the cohesive energies of 22 transition metals missed by 0.4 eV per atom on average, and a compound carries its elements' errors in proportion.", "The states at the Fermi level are averaged over about 0.1 eV.", "A label such as Ta1 counts that element's sites, in the structure's order.", "The formation energy is relative to bcc Ta and fcc Ir.", "Our list of phases has no other structure of this formula, so none was compared."], "caution": "Some of these results are doubtful; see the notes after them.", "structure": {"cell": {"a": 7.739, "b": 8.053, "c": 3.961}, "sites": [["Ta", "2a", 0, 0, 0], ["Ta", "4j", 0, 0.2711, 0.5], ["Ir", "2b", 0.5, 0, 0], ["Ir", "4e", 0.25, 0.25, 0], ["Ir", "4h", 0.2424, 0, 0.5]], "relaxed_in": "r²SCAN", "before_relaxation": {"source": "a calculated one from the Alexandria database", "space_group": "Cmmm", "cell": {"a": 7.804, "b": 8.102, "c": 3.978}, "sites": [["Ta", "2a", 0, 0, 0], ["Ta", "4j", 0, 0.2705, 0.5], ["Ir", "2b", 0.5, 0, 0], ["Ir", "4e", 0.25, 0.25, 0], ["Ir", "4h", 0.2425, 0, 0.5]]}}, "values": {"formation_energy_eV_per_atom": -0.656, "energy_above_hull_meV_per_atom": 49, "cohesive_energy_eV_per_atom": 8.09, "band_gap_eV": 0.0, "states_at_fermi_level_per_eV_per_atom": 0.56, "unenhanced_sommerfeld_coefficient_mJ_per_K2_per_mol_of_atoms": 1.32, "density_g_per_cm3": 20.23, "volume_Å3_per_atom": 15.43, "magnetic_order": "antiferromagnetic", "kind_of_order_is_decided_in_this_method": true, "net_moment_μB_per_formula_unit": 0.0, "formation_energy_with_spin_orbit_eV_per_atom": -0.661, "band_gap_with_spin_orbit_eV": 0.0, "states_at_fermi_level_with_spin_orbit_per_eV_per_atom": 0.64, "dimensions_of_bonding": 3, "is_polar": false, "nearest_neighbours_Å": {"Ta–Ir": 2.71}, "neighbours": {"Ta1": "8 Ir (4 at 2.73 and 4 at 2.79 Å) and 4 Ta at 2.95 Å [cuboctahedron]", "Ta2": "10 Ir (4 at 2.71, 4 at 2.77 and 2 at 2.88 Å) and 2 Ta at 2.95 Å [cuboctahedron]", "Ir1": "4 Ta at 2.71 Å and 8 Ir (4 at 2.79 and 4 at 2.81 Å) [cuboctahedron]", "Ir2": "6 Ta (4 at 2.77 and 2 at 2.79 Å) and 6 Ir (2 at 2.79 and 4 at 2.82 Å) [cuboctahedron]", "Ir3": "6 Ta (2 at 2.71, 2 at 2.73 and 2 at 2.88 Å) and 6 Ir (2 at 2.81 and 4 at 2.82 Å) [cuboctahedron]"}, "lowest_mixture_of_other_formulas": [{"formula": "TaIr2", "space_group": "I4_1/amd", "share_of_atoms": 0.75, "formation_energy_eV_per_atom": -0.723, "structure_is_from": "our own calculations"}, {"formula": "TaIr", "space_group": "Cmcm", "share_of_atoms": 0.25, "formation_energy_eV_per_atom": -0.652, "structure_is_by_analogy": true}], "energy_above_that_mixture_meV_per_atom": 49}, "notes_on_the_results": {"notes": ["The TaIr in the mixture lies 11 meV per atom below a measured form, which is in space group Pmma (COD 1523600).", "The relaxed crystal is itself among the listed phases, one from Alexandria.", "Only some starts reach its moments, and DFT often gives such a metal moments that the real one lacks, so this one's may not be real."]}, "run_times": {"relaxation_and_ground_state": ["The learned potential PET-MAD, first guess at the structure, which DFT may not use (8 atoms): 19 s on 4 vCPUs (AMD EPYC).", "r²SCAN single point, 9 runs (8 atoms): from 6 s (250 k-points, light settings) to 35 s (672 k-points) on 4 vCPUs, summing to 1.7 min.", "r²SCAN single point, 8 runs (spin-polarised): from 11 s (16 atoms, 5×5×5 k-mesh, light settings) to 37 s (32 atoms, 96 k-points, light settings) on 16 vCPUs (AMD EPYC), summing to 2.4 min.", "r²SCAN relaxation, 4 runs: from 11 s (8 atoms, 672 k-points, 4 steps) to 34 s (16 atoms, 180 k-points, spin-polarised, 5 steps) on 16 vCPUs (AMD EPYC), summing to 78 s.", "r²SCAN single point with band energies (16 atoms, 336 k-points, bands at 257 k-points, spin-polarised): 74 s on 16 vCPUs (AMD EPYC).", "r²SCAN single point with density of states (16 atoms, 90 k-points, 720-point k-mesh for the density of states, spin-polarised): 25 s on 16 vCPUs (AMD EPYC).", "r²SCAN+SOC single point with density of states (16 atoms, 90 k-points, 720-point k-mesh for the density of states): 12 min on 16 vCPUs (AMD EPYC).", "Together these used 4.7 vCPU-hours."]}}